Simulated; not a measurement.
{"formula": "BaGaTeO6", "space_group": "P-31c", "property": "plasma frequency and Fermi velocity", "method": {"name": "r²SCAN", "program": "The DFT code and BoltzTraP2 26.3.1", "known_error": "In our tests on 28 metals, its plasma frequencies missed the measured ones by 13% in the median and were mostly too high, most of all in the magnets Fe and FeSn, at 1.7 and 2.6 times the measured."}, "notes": ["BoltzTraP2 interpolated the bands from 715 irreducible k-points. The sums over the Fermi surface are at 300 K, without spin–orbit coupling. The plasma frequency is Drude's, unscreened. All electrons are taken to have one mean free path λ, which isn't calculated. Correlations that make electrons heavier are left out.", "These are the figures of the magnetic order that is given, and can change much with that order.", "The remaining notes are on the crystal's structure and ground state.", "Without a U, r²SCAN can turn an insulating oxide or halide with moments into a metal.", "r²SCAN can give a metal moments that are too large, or that the real one lacks, and can choose the wrong order."], "structure": {"cell": {"a": 5.228, "c": 11.429}, "sites": [["Ba", "2b", 0, 0, 0], ["Ga", "2c", "1/3", "2/3", 0.25], ["Te", "2d", "2/3", "1/3", 0.25], ["O", "12i", 0.0078, 0.3928, 0.6543]], "relaxed_in": "r²SCAN", "starting_structure": "a calculated one from the Alexandria database"}, "values": {"plasma_frequency_eV": 0.77, "rms_fermi_velocity_1e5_m_per_s": 0.7, "resistivity_times_mean_free_path_1e-16_ohm_m2": 65.1, "lowest_plasma_frequency_eV": 0.75, "highest_plasma_frequency_eV": 0.82, "resistivity_times_mean_free_path_along_best_axis_1e-16_ohm_m2": 58.5, "resistivity_times_mean_free_path_along_worst_axis_1e-16_ohm_m2": 69.0, "spin_polarisation_of_current_percent": -100}, "ground_state": {"method": "r²SCAN", "program": "dft", "energy_above_hull_meV_per_atom": 118, "magnetic_order": "ferromagnetic", "kind_of_order_is_decided_in_this_method": false}, "notes_on_the_results": {"notes": ["The plasma frequency is 0.75 eV in the ab plane and 0.82 along c, with a root mean square of 0.77.", "The resistivity times λ is 69.0 × 10⁻¹⁶ Ω m² in the ab plane and 58.5 along c, with a harmonic mean of 65.1.", "The mean plasma frequency is 0.00 eV for the majority spin and 0.77 eV for the minority spin, which add in squares. In these sums the two spins have 0.00 and 0.70 states per eV and atom. With one relaxation time, the current's spin polarisation is 100%, in favour of the minority spin."]}, "run_times": {"this_property": ["r²SCAN single point with band energies, 8 runs (18 atoms, 500 k-points, spin-polarised): from 21 s (bands at 43 k-points) to 61 s (bands at 320 k-points) on 16 vCPUs (AMD EPYC), summing to 5.7 min.", "BoltzTraP2, band interpolation and Boltzmann transport, 4 runs (18 atoms, 11 bands): from 3 s (266 irreducible k-points) to 6 s (715 irreducible k-points) on 4 vCPUs (AMD EPYC), summing to 17 s.", "Together these used 93 vCPU-minutes."]}}